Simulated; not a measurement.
{"material": "amorphous SiO₂/largely crystalline HfO₂ with an oxide layer of 75% W and 25% Y", "family": "dipole layers between amorphous silica and largely crystalline hafnia", "design": {"dopant": "Y", "codopant": "W", "share": 75}, "added_cations_1e14_per_cm2": {"W": 5.44, "Y": 1.81}, "method": "Learned potentials made this structure. NEP89 quenched the two films, and PET-MAD relaxed them, and then, with every mass set to 25 u, melted the middle of the stack at 5000 K, held it at 3200 K for 4.5 ps, cooled it to 1400 K in 9 ps and then to 100 K, and relaxed it. r²SCAN at 500 eV (PAW, Γ point, dipole correction) then relaxed it for up to 12 steps, towards 0.12 eV/Å. Atoms tagged 0 stayed where the potentials put them, and those tagged 2 moved as one body. The undoped stacks' and crystalline oxides' values were calculated beforehand in the DFT code, with the same PAW files. A threshold shift is the vacuum step of a blank, which is the same stack with a layer of HfO₂, less this stack's.", "check_against_measurements": "This method missed its check: for six elements, differences between mean shifts were 0.32 V off, where 0.25 was allowed and predicting no change gives 0.44. That supports a large change's direction, and not its size. The other quantities are unchecked. No measured shift was compared for W. Measured with Y alone, in other stacks: −0.14 V for 0.1 nm of its oxide, and −0.22 V for 0.7 nm (Zheng et al., IEEE Transactions on Electron Devices, 2022).", "limits": "There is no silicon channel, gate metal or fixed charge, and the layer was put at the interface by hand. The potentials have no explicit long-range electrostatics. PET-MAD's energies favour large dipoles more than r²SCAN's do, so it probably exaggerates differences between layers. The slab's free faces can set its gap. The melt's height is fixed by an assumed volume for each oxide, which the added thickness mostly repeats.", "note": "This is one small glass. Its step scatters from glass to glass by 0.6 to 1.2 V, depending on the layer, so only the mean of many is a prediction. A state's shares are as the DFT code divides it among the atoms, and another division would give other shares.", "zero_of_the_shifts": "The blank only adds HfO₂ to HfO₂, which should shift nothing, yet its vacuum step lies 0.26 ± 0.05 V from that of the stack with no layer, for an unknown cause. So the zero of these shifts is unsure by about that much, and those from the blank were mostly more negative than the measured ones. This layer's mean shift is negative from the blank and positive from the stack with no layer, so the calculation doesn't show which way it moves a threshold.", "threshold_shift_of_all_cells_V": {"mean": -0.235, "standard_error": 0.076, "cells": 127, "mean_from_the_stack_with_no_layer": 0.027}, "r2SCAN": {"vacuum_step_hafnia_less_silica_eV": -2.587, "slab_gap_eV": 3.36, "highest_filled_state_shares": {"O": 0.95, "Si": 0.03, "Hf": 0.01, "W": 0.0, "Y": 0.01}, "lowest_empty_state_shares": {"O": 0.39, "Si": 0.0, "Hf": 0.1, "W": 0.5, "Y": 0.0}, "threshold_shift_V": 0.942, "largest_force_left_eV_per_angstrom": 0.114, "dopants": {"W": {"effective_coordination_number": 4.51, "oxygen_bond_angstrom": 1.839, "share_of_its_oxygens_on_Si": 0.0, "share_of_its_oxygens_on_Hf": 0.59}, "Y": {"effective_coordination_number": 5.69, "oxygen_bond_angstrom": 2.307, "share_of_its_oxygens_on_Si": 0.5, "share_of_its_oxygens_on_Hf": 0.1}}, "Si_O_Si_bridges": 46, "oxygens_on_one_Si": 4, "O_O_bonds": 0}, "structure_from_the_learned_potentials": {"cell_angstrom": [10.5, 10.5, 30.0], "elements": "O Si Si O O Si Si O O Si O O Si O O O O O Si O O O O O O O O O Si O O Si O O O Si Si O O O Si O O O Si O O Si O O Si Si Si O Si O O O O Si O O Si Si Si O Si Si O O O O O O Hf O Hf Hf O O O O Hf Hf O Hf O O O O O O Hf Hf O O Hf Hf O O Hf O O Hf Hf O O O O Hf Hf O O Hf O O Hf O O O O O Hf O O Hf O Hf O Hf O O O O Hf O O O Hf O O O O Hf W O O O O O O O O O O Y O O O O W O O W O O W W O W O Y O", "tags": "01110100000101101000111101010101000000001111011110100011100101011101100111221122212122111222121122112212222111121121112212121211122222121122112111111111111111111111111111111", "positions_angstrom": [[0.079, 10.281, 7.603], [7.479, 2.99, 11.61], [7.034, 5.7, 10.668], [1.153, 3.583, 9.777], [1.404, 2.57, 7.399], [6.583, 3.307, 9.012], [5.028, 10.358, 6.967], [2.867, 2.865, 5.289], [10.083, 4.404, 7.623], [9.795, 4.608, 6.011], [2.537, 8.238, 8.372], [7.663, 2.599, 10.017], [1.362, 2.436, 5.778], [9.138, 9.035, 11.572], [4.572, 0.494, 10.896], [9.0, 10.304, 5.444], [7.952, 6.997, 10.375], [5.268, 10.115, 8.546], [1.043, 3.939, 8.199], [8.203, 4.44, 5.66], [8.633, 9.122, 9.006], [5.68, 6.261, 11.328], [0.698, 2.508, 12.203], [0.807, 9.122, 10.001], [4.459, 1.349, 6.664], [0.653, 10.235, 12.474], [0.972, 0.906, 5.387], [4.481, 8.306, 10.156], [0.024, 10.211, 5.966], [1.671, 4.864, 12.038], [4.045, 9.175, 6.434], [4.686, 2.127, 10.955], [6.815, 3.069, 7.443], [0.403, 8.743, 5.444], [2.076, 5.134, 7.804], [9.358, 0.05, 8.655], [3.682, 5.298, 8.026], [0.218, 3.483, 5.251], [10.279, 6.094, 5.562], [7.656, 1.917, 5.324], [4.317, 6.795, 10.692], [0.913, 7.195, 12.974], [7.712, 4.608, 11.64], [3.22, 2.759, 11.312], [0.621, 7.326, 6.184], [3.89, 5.647, 9.595], [5.918, 2.57, 11.964], [5.226, 9.73, 10.111], [6.694, 9.428, 10.727], [2.228, 7.192, 5.974], [10.441, 9.958, 11.092], [4.264, 2.882, 6.135], [7.805, 0.562, 6.189], [8.265, 0.832, 7.734], [10.015, 2.697, 13.33], [5.15, 2.688, 9.494], [6.68, 4.919, 9.272], [6.435, 10.212, 6.185], [4.238, 3.925, 7.392], [1.647, 6.47, 11.73], [4.31, 6.599, 7.273], [1.105, 6.655, 10.191], [3.308, 7.849, 6.983], [1.707, 3.398, 11.309], [1.119, 7.848, 9.068], [9.855, 0.651, 10.083], [7.058, 3.302, 5.872], [8.051, 8.606, 10.432], [3.192, 6.912, 11.818], [5.545, 3.432, 5.256], [0.199, 7.421, 7.769], [8.579, 2.358, 12.589], [9.656, 7.227, 21.156], [2.243, 7.769, 18.818], [4.175, 3.708, 23.223], [0.293, 3.711, 24.698], [6.693, 9.041, 20.796], [3.424, 8.913, 20.171], [5.59, 5.463, 22.74], [3.061, 5.458, 22.935], [2.735, 0.207, 24.746], [2.175, 4.279, 18.522], [6.838, 1.957, 24.324], [8.5, 5.624, 20.572], [8.312, 5.458, 22.936], [6.839, 8.956, 24.324], [6.942, 6.099, 13.715], [1.64, 9.967, 20.706], [9.367, 7.195, 14.603], [7.984, 7.206, 24.748], [5.544, 3.711, 24.696], [5.588, 1.961, 22.738], [1.344, 1.432, 20.957], [1.59, 8.955, 24.325], [4.76, 1.4, 18.353], [7.045, 5.213, 19.2], [1.589, 5.457, 24.326], [4.176, 7.208, 23.225], [0.11, 9.187, 18.474], [0.769, 2.212, 17.443], [1.589, 1.957, 24.324], [0.294, 0.211, 24.697], [4.311, 5.598, 18.685], [9.426, 3.708, 23.224], [9.426, 7.209, 23.224], [0.293, 7.212, 24.7], [0.339, 1.962, 22.74], [4.72, 3.759, 20.984], [6.922, 0.633, 20.634], [7.242, 4.073, 17.492], [5.282, 5.672, 20.438], [3.062, 8.957, 22.936], [1.156, 7.976, 15.923], [8.546, 1.923, 19.983], [7.985, 0.206, 24.746], [0.141, 2.527, 19.902], [5.104, 1.846, 20.332], [2.823, 1.974, 19.805], [2.734, 7.205, 24.748], [3.061, 1.96, 22.935], [6.909, 6.954, 20.99], [8.311, 8.958, 22.936], [9.535, 1.631, 16.498], [2.735, 3.707, 24.749], [9.076, 3.242, 18.072], [9.425, 0.209, 23.222], [6.769, 2.556, 19.059], [2.701, 1.379, 17.766], [9.466, 10.054, 16.176], [4.174, 0.208, 23.223], [5.543, 0.212, 24.696], [0.34, 5.462, 22.741], [8.311, 1.959, 22.934], [5.543, 7.211, 24.699], [10.34, 8.99, 20.477], [0.34, 8.961, 22.74], [7.009, 9.459, 17.481], [4.239, 0.161, 21.15], [6.84, 5.457, 24.325], [5.59, 8.961, 22.741], [5.321, 8.844, 19.526], [8.635, 3.699, 21.111], [7.985, 3.707, 24.748], [6.483, 0.906, 17.473], [5.507, 8.846, 15.447], [4.588, 8.688, 14.028], [1.894, 10.446, 16.482], [2.879, 5.626, 16.012], [8.404, 8.932, 19.642], [0.267, 4.885, 16.774], [3.276, 2.941, 16.651], [10.139, 4.154, 13.979], [5.415, 4.306, 16.715], [3.05, 10.026, 18.521], [5.367, 0.132, 15.944], [0.667, 5.8, 14.74], [3.843, 8.365, 16.589], [9.695, 0.353, 21.07], [8.615, 0.747, 18.259], [6.027, 7.12, 16.144], [7.628, 6.735, 15.117], [8.023, 5.204, 16.094], [7.507, 2.223, 16.348], [2.231, 8.733, 17.208], [4.052, 7.144, 21.113], [10.077, 1.626, 14.585], [0.385, 4.063, 18.304], [3.689, 4.644, 17.205], [7.234, 8.73, 14.768], [8.827, 9.117, 17.7], [10.119, 5.307, 19.372], [0.018, 9.079, 14.15], [8.762, 7.484, 17.162]]}, "structure_after_r2SCAN": {"cell_angstrom": [10.5, 10.5, 30.0], "elements": "O Si Si O O Si Si O O Si O O Si O O O O O Si O O O O O O O O O Si O O Si O O O Si Si O O O Si O O O Si O O Si O O Si Si Si O Si O O O O Si O O Si Si Si O Si Si O O O O O O Hf O Hf Hf O O O O Hf Hf O Hf O O O O O O Hf Hf O O Hf Hf O O Hf O O Hf Hf O O O O Hf Hf O O Hf O O Hf O O O O O Hf O O Hf O Hf O Hf O O O O Hf O O O Hf O O O O Hf W O O O O O O O O O O Y O O O O W O O W O O W W O W O Y O", "tags": "01110100000101101000111101010101000000001111011110100011100101011101100111221122212122111222121122112212222111121121112212121211122222121122112111111111111111111111111111111", "positions_angstrom": [[0.079, 10.281, 7.603], [7.426, 2.964, 11.538], [7.055, 5.692, 10.622], [1.13, 3.577, 9.775], [1.404, 2.57, 7.399], [6.521, 3.309, 8.984], [5.028, 10.358, 6.967], [2.867, 2.865, 5.289], [10.083, 4.404, 7.623], [9.795, 4.608, 6.011], [2.537, 8.238, 8.372], [7.588, 2.557, 9.962], [1.362, 2.436, 5.778], [9.118, 9.042, 11.584], [4.567, 0.495, 10.892], [9.0, 10.304, 5.444], [8.006, 6.976, 10.365], [5.268, 10.115, 8.546], [1.043, 3.939, 8.199], [8.203, 4.44, 5.66], [8.627, 9.129, 9.021], [5.724, 6.308, 11.281], [0.647, 2.382, 12.129], [0.776, 9.051, 9.991], [4.459, 1.349, 6.664], [0.68, 10.143, 12.442], [0.972, 0.906, 5.387], [4.394, 8.32, 10.211], [0.024, 10.211, 5.966], [1.537, 4.787, 12.078], [4.045, 9.175, 6.434], [4.64, 2.128, 10.933], [6.815, 3.069, 7.443], [0.403, 8.743, 5.444], [2.076, 5.134, 7.804], [9.358, 0.05, 8.655], [3.682, 5.298, 8.026], [0.218, 3.483, 5.251], [10.279, 6.094, 5.562], [7.656, 1.917, 5.324], [4.316, 6.78, 10.693], [0.802, 7.127, 12.827], [7.744, 4.568, 11.559], [3.174, 2.74, 11.318], [0.621, 7.326, 6.184], [3.909, 5.635, 9.591], [5.864, 2.604, 11.933], [5.194, 9.714, 10.106], [6.659, 9.365, 10.721], [2.228, 7.192, 5.974], [10.462, 9.933, 11.061], [4.264, 2.882, 6.135], [7.805, 0.562, 6.189], [8.265, 0.832, 7.734], [9.924, 2.446, 13.217], [5.083, 2.705, 9.475], [6.656, 4.918, 9.242], [6.435, 10.212, 6.185], [4.238, 3.925, 7.392], [1.628, 6.386, 11.665], [4.31, 6.599, 7.273], [1.147, 6.576, 10.123], [3.308, 7.849, 6.983], [1.65, 3.335, 11.298], [1.13, 7.808, 9.045], [9.88, 0.636, 10.082], [7.058, 3.302, 5.872], [8.037, 8.588, 10.424], [3.184, 6.746, 11.823], [5.545, 3.432, 5.256], [0.199, 7.421, 7.769], [8.498, 2.215, 12.449], [9.314, 6.925, 20.864], [2.082, 7.473, 18.356], [3.831, 3.391, 22.918], [-0.051, 3.394, 24.393], [6.36, 8.723, 20.486], [3.106, 8.601, 19.796], [5.247, 5.146, 22.435], [2.717, 5.141, 22.63], [2.391, -0.11, 24.441], [1.918, 3.956, 18.215], [6.495, 1.64, 24.019], [8.192, 5.306, 20.282], [7.968, 5.141, 22.63], [6.496, 8.64, 24.019], [6.676, 5.637, 13.592], [1.313, 9.644, 20.384], [9.122, 6.849, 14.266], [7.64, 6.89, 24.442], [5.2, 3.394, 24.39], [5.244, 1.644, 22.433], [1.062, 1.117, 20.659], [1.246, 8.639, 24.02], [4.47, 1.106, 18.011], [6.741, 4.891, 18.934], [1.246, 5.14, 24.021], [3.832, 6.891, 22.92], [-0.208, 8.874, 18.221], [0.495, 1.991, 17.119], [1.246, 1.64, 24.018], [-0.05, -0.106, 24.392], [4.026, 5.284, 18.397], [9.083, 3.391, 22.918], [9.082, 6.893, 22.919], [-0.051, 6.896, 24.395], [-0.005, 1.645, 22.435], [4.399, 3.444, 20.689], [6.587, 0.317, 20.305], [6.95, 3.769, 17.211], [4.965, 5.366, 20.148], [2.718, 8.64, 22.63], [0.876, 7.741, 15.622], [8.25, 1.614, 19.692], [7.641, -0.11, 24.441], [-0.146, 2.176, 19.602], [4.78, 1.532, 20.008], [2.534, 1.661, 19.507], [2.39, 6.888, 24.443], [2.717, 1.643, 22.629], [6.583, 6.651, 20.708], [7.968, 8.642, 22.63], [9.269, 1.374, 16.22], [2.392, 3.39, 24.444], [8.816, 2.987, 17.786], [9.081, -0.108, 22.917], [6.478, 2.254, 18.761], [2.405, 1.14, 17.439], [9.19, 9.797, 15.909], [3.831, -0.108, 22.918], [5.199, -0.105, 24.391], [-0.003, 5.146, 22.436], [7.968, 1.642, 22.629], [5.199, 6.894, 24.394], [9.986, 8.696, 20.2], [-0.004, 8.644, 22.434], [6.728, 9.182, 17.17], [3.917, -0.159, 20.84], [6.496, 5.14, 24.02], [5.246, 8.644, 22.436], [5.008, 8.52, 19.2], [8.343, 3.384, 20.822], [7.642, 3.39, 24.443], [6.207, 0.623, 17.158], [5.384, 8.655, 15.002], [4.554, 8.542, 13.531], [1.604, 10.233, 16.154], [2.629, 5.395, 15.716], [8.067, 8.63, 19.344], [0.011, 4.749, 16.563], [3.032, 2.678, 16.309], [10.0, 3.822, 14.02], [5.155, 4.092, 16.395], [2.753, 9.773, 18.192], [5.228, -0.07, 15.523], [0.51, 5.602, 14.471], [3.617, 8.244, 16.069], [9.344, 0.041, 20.788], [8.356, 0.47, 17.97], [5.791, 6.946, 15.786], [7.419, 6.423, 14.884], [7.81, 4.951, 15.932], [7.249, 1.96, 16.072], [2.037, 8.507, 16.795], [3.716, 6.837, 20.804], [9.896, 1.246, 14.343], [0.109, 3.815, 18.014], [3.423, 4.372, 16.887], [7.12, 8.462, 14.399], [8.552, 8.852, 17.407], [9.858, 5.0, 19.163], [-0.313, 8.894, 13.869], [8.505, 7.23, 16.829]]}, "run_times": ["melt and quench of 2 cells with the learned potential PET-MAD, 64 runs (173 atoms): 2,105 to 6,368 s each on 4 vCPUs (AMD EPYC, Intel Xeon).", "r²SCAN relaxation, 128 runs (173 atoms): 142 to 796 s each on 16 vCPUs (AMD EPYC, Intel Xeon).", "HSE06 single point, 4 runs (173 atoms): 520 to 941 s each on 16 vCPUs (AMD EPYC, Intel Xeon)."]}